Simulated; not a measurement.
{"formula": "Na5NpO6", "space_group": "C2/m", "property": "Seebeck coefficient against doping and temperature", "of": {"carriers": "electrons"}, "method": {"name": "Boltzmann equation at a constant relaxation time, on r²SCAN's bands with spin–orbit coupling", "program": "The DFT code and BoltzTraP2 26.3.1", "known_error": "In our only tests with gaps over 1 eV in r²SCAN, on three oxides and TiCoSb, whose gaps reach 2.2 eV, it fell short of all 14 measured coefficients, typically by a third."}, "notes": ["Each mass is that of one parabolic band with as many electrons and the same conductivity or Seebeck coefficient. Those are of the electrons alone, and count the undoped crystal's own among them.", "The values without an axis are for grains of all orientations side by side. In so low a symmetry the axes are the conductivity's principal ones, which are found anew at each doping and temperature.", "While one sign of carrier conducts, the coefficient depends on how the relaxation time changes with energy, and not on its length. The second set of values has scattering in proportion to the density of states, which in doped crystals missed measurements by more, nearly always falling short, and sometimes had the wrong sign.", "Doping only moves the Fermi level in the static crystal's bands, which is crude at 10²¹ per cm³. Phonon drag and polarons are left out, and whether the crystal can be so doped or so heated isn't calculated.", "The remaining notes are on the crystal's structure and ground state.", "Where empty 5f levels set the gap, that in r²SCAN can be far narrower than a hybrid functional's, and we haven't tested it against measurement.", "With spin–orbit coupling a gap in r²SCAN is usually too narrow, so it needn't be nearer the real one than the gap without."], "caution": "Some of these results are doubtful; see the notes after them.", "structure": {"cell": {"a": 5.783, "b": 9.939, "c": 5.712, "beta": 110.32}, "sites": [["Na", "2a", 0, 0, 0], ["Na", "4g", 0, 0.3238, 0], ["Na", "4h", 0, 0.1667, 0.5], ["Np", "2d", 0, 0.5, 0.5], ["O", "4i", 0.2887, 0, 0.712], ["O", "8j", 0.2187, 0.3552, 0.7238]], "relaxed_in": "r²SCAN", "starting_structure": "a measured one from the Crystallography Open Database"}, "values": {"net_doping_per_cm3": [1e+18, 1e+19, 1e+20, 1e+21], "seebeck_coefficient_microvolt_per_K": {"300 K": [-820, -622, -423, -218], "600 K": [56, -605, -421, -216], "900 K": [756, 786, -91, -211]}, "seebeck_coefficient_with_scattering_by_density_of_states_microvolt_per_K": {"300 K": [-828, -630, -431, -226], "600 K": [1024, -507, -424, -220], "900 K": [784, 860, 645, -182]}, "seebeck_coefficient_by_axis_microvolt_per_K": {"best conducting": {"300 K": [-819, -620, -422, -217], "600 K": [-202, -612, -420, -216], "900 K": [739, 773, -219, -213]}, "second": {"300 K": [-821, -622, -423, -219], "600 K": [234, -595, -421, -216], "900 K": [749, 803, 48, -209]}, "third": {"300 K": [-824, -625, -426, -221], "600 K": [404, -593, -422, -218], "900 K": [790, 788, 87, -209]}}, "conductivity_over_relaxation_time_1e18_per_ohm_m_s": {"300 K": [1.2e-05, 0.00012, 0.0012, 0.011], "600 K": [1e-05, 6.2e-05, 0.00061, 0.0057], "900 K": [0.0028, 0.0011, 0.00053, 0.0039]}, "conductivity_over_relaxation_time_by_axis_1e18_per_ohm_m_s": {"best conducting": {"300 K": [2.2e-05, 0.00022, 0.0022, 0.021], "600 K": [1.6e-05, 0.00011, 0.0011, 0.011], "900 K": [0.0035, 0.0014, 0.00088, 0.0071]}, "second": {"300 K": [7.9e-06, 7.9e-05, 0.00078, 0.0073], "600 K": [8.5e-06, 4.1e-05, 0.0004, 0.0038], "900 K": [0.0026, 0.001, 0.0004, 0.0025]}, "third": {"300 K": [5.9e-06, 5.9e-05, 0.00059, 0.0056], "600 K": [7.2e-06, 3.1e-05, 0.00031, 0.0029], "900 K": [0.0023, 0.00095, 0.00032, 0.002]}}, "undoped_seebeck_coefficient_microvolt_per_K": {"600 K": 1077, "900 K": 747}, "undoped_seebeck_coefficient_with_scattering_by_density_of_states_microvolt_per_K": {"600 K": 1110, "900 K": 773}, "undoped_seebeck_coefficient_by_axis_microvolt_per_K": {"best conducting": {"600 K": 1063, "900 K": 729}, "second": {"600 K": 1081, "900 K": 739}, "third": {"600 K": 1099, "900 K": 782}}, "undoped_conductivity_over_relaxation_time_1e18_per_ohm_m_s": {"600 K": 6.9e-05, "900 K": 0.0032}, "undoped_conductivity_over_relaxation_time_by_axis_1e18_per_ohm_m_s": {"best conducting": {"600 K": 9.3e-05, "900 K": 0.004}, "second": {"600 K": 6.7e-05, "900 K": 0.003}, "third": {"600 K": 4.7e-05, "900 K": 0.0026}}, "undoped_carriers_of_each_sign_per_cm3": {"600 K": 6.2e+16, "900 K": 3.8e+18}, "fermi_level_above_the_conduction_band_bottom_eV": {"300 K": [-0.24, -0.18, -0.12, -0.06], "600 K": [-0.49, -0.37, -0.25, -0.12], "900 K": [-0.62, -0.54, -0.37, -0.19]}, "conductivity_mass_in_electron_masses": {"300 K": [2300, 2300, 2400, 2500], "600 K": [4600, 4600, 4600, 4900], "900 K": [6800, 6800, 6800, 7300]}, "seebeck_mass_in_electron_masses": {"300 K": [13, 13, 12, 11], "600 K": [6.2, 6.2, 6.1, 5.5], "900 K": [4.1, 4.1, 4.1, 3.7]}, "highest_power_factor_over_relaxation_time_1e10_W_per_m_K2_s": {"300 K": 0.053, "600 K": 0.027, "900 K": 0.017}, "doping_at_that_power_factor_per_cm3": {"300 K": 1e+21, "600 K": 1e+21, "900 K": 1e+21}, "seebeck_coefficient_at_that_power_factor_microvolt_per_K": {"300 K": -218, "600 K": -216, "900 K": -211}, "gap_of_these_bands_eV": 1.22}, "ground_state": {"method": "r²SCAN", "program": "dft", "energy_above_hull_meV_per_atom": 0, "magnetic_order": "none"}, "notes_on_the_results": {"notes": ["The undoped crystal's own electrons and holes change the coefficient by 10 μV/K or more up to 10¹⁹ per cm³ at 600 K and up to 10²⁰ at 900 K, and the second set's often at heavier doping and lower temperature too. Those values, of which some even have their sign reversed, hang on the gap, and on giving electrons and holes the same relaxation time. r²SCAN usually makes a gap too narrow. HSE06 gives these bands a gap of 2.94 eV.", "The electrons are so heavy that they may hop rather than move in bands, which the calculation assumes.", "The bands have a gap of 1.22 eV, against a gap of 1.47 eV without spin–orbit coupling. r²SCAN puts empty f bands too low and filled ones too high, so these results would be unreliable if the narrow f bands of Np lay near a band edge, which this calculation doesn't tell.", "Within 0.3 eV of their bottom, the conduction bands have minima at the zone-boundary point k = (0.5, 0.5, 0) (one valley). Here k is in the reciprocal axes of the conventional cell. Valleys with a barrier of under 15 meV between them count as one. Where two bands cross, the interpolation can make the crossing look like a valley.", "The electrons are so heavy that their band is probably the f band of Np, so these values are unreliable.", "The sums count the calculated bands' states within 1.2 eV of the band edges, with BoltzTraP2's limit on the Fermi function's argument (fd._FD_XMAX) set to 60. For the second set, our script finds the mean squared velocity at each energy in bins of 0.005 meV, on up to eight randomly shifted k-meshes.", "BoltzTraP2 interpolated the bands from 88 k-points that symmetry leaves distinct, and misses further points near the edges by about 1 meV. As a check, the sums were repeated with those further points in the interpolation, with other random shifts. That changes the given tables of Seebeck coefficients and conductivities by 3% or less, with a coefficient's size taken as at least 86 μV/K and at most 500.", "The undoped values hang on the gap, and the coefficient above all on the assumption that electrons and holes have the same relaxation time. At 600 K they hold only for a perfect crystal, since a real one's defects can outnumber so few carriers. At 300 K so few carriers cross the gap that they aren't given.", "The highest power factor is sought among the dopings of 10¹⁷ to 10²¹ per cm³ that give the coefficient the carriers' own sign, and leave the Fermi level within 0.5 eV of the gap. At 300, 600 and 900 K it is still rising at one of those limits."]}, "run_times": {"this_property": ["r²SCAN+SOC single point with band energies, 2 runs (12 atoms, 4×4×4 k-mesh): 26 s (bands at 40 k-points) and 38 s (bands at 88 k-points) on 16 vCPUs (AMD EPYC).", "BoltzTraP2, band interpolation and Boltzmann transport, 2 runs (12 atoms, 8 bands): 10 s (88 irreducible k-points) and 10 s (128 irreducible k-points) on 4 vCPUs (AMD EPYC).", "BoltzTraP2, band interpolation and search for valleys (12 atoms, 8 bands, 88 irreducible k-points): 3 s on 4 vCPUs (AMD EPYC).", "Together these used 19 vCPU-minutes."]}}